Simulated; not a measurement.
{"formula": "Pd5AuSe8", "space_group": "F-43m", "property": "Mössbauer parameters", "of": {"nucleus": "197Au"}, "method": {"name": "r²SCAN", "program": "dft", "known_error": "In our tests on ten salts, and no alloy, its splittings missed the measured ones by 0.4 mm/s on average, and by as much where they were small."}, "notes": ["The parameters are for atoms at rest. They are calculated with harder PAW data than usual. Velocities are for the γ ray of 77.3 keV.", "The values leave out spin–orbit coupling."], "structure": {"cell": {"a": 10.627}, "sites": [["Pd", "4a", 0, 0, 0], ["Pd", "16e", 0.626, 0.626, 0.626], ["Au", "4c", 0.25, 0.25, 0.25], ["Se", "16e", 0.3882, 0.3882, 0.3882], ["Se", "16e", 0.8646, 0.8646, 0.8646]], "relaxed_in": "r²SCAN", "starting_structure": "a calculated one from the Alexandria database"}, "values": {"sites": {"Au": {"isomer_shift_mm_per_s": null, "quadrupole_splitting_mm_per_s": 0}}}, "ground_state": {"method": "r²SCAN", "program": "dft", "energy_above_hull_meV_per_atom": 44, "magnetic_order": "none"}, "notes_on_the_results": {"notes": ["At Au the isomer shift comes out as +0.14 mm/s.", "By Löwdin's projections, Au's d orbitals hold 9.64 electrons. These counts move charge from anions to cations, so they compare only between sites with like neighbours, and to about 0.03 electron.", "The isomer shift is against a source in Pt, from the density at the nucleus by a straight line that is fitted to the measured shifts of 12 sites. It misses those by nearly a fifth of their range, so the shift isn't given as a value."]}, "run_times": {"this_property": ["r²SCAN single point with electric field gradients, 2 runs (14 atoms, 800 eV cutoff): 85 s (7×7×7 k-mesh) and 2.1 min (9×9×9 k-mesh) on 4 vCPUs (Intel Xeon).", "r²SCAN single point (14 atoms, 7×7×7 k-mesh): 45 s on 4 vCPUs (Intel Xeon).", "Together these used 17 vCPU-minutes."]}}